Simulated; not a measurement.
{"formula": "ZnScRhO4", "space_group": "Imma", "property": "lattice thermal conductivity", "of": {"temperature_K": 300}, "method": {"name": "the phonons' Boltzmann equation with three-phonon, four-phonon and isotope scattering, and wave-like tunnelling between branches, on forces from r²SCAN", "program": "The DFT code, phono3py 4.13 and FourPhonon 1.3, with our own scripts for the force constants", "known_error": "In our test of r²SCAN near 300 K on 44 crystals that are bonded in three dimensions, it lay typically 13% above single crystals' measured values and 50% above polycrystals', and one in ten was off by a factor of 2."}, "notes": ["The conductivity is a mean over directions, for the perfect lattice as it is at 0 K, whether or not that survives to this temperature.", "The force constants were fitted to the forces in 100 randomly displaced supercells, with Born charges found by perturbation theory with r²SCAN.", "The strongest bonds set the cubic forces' share, which says little of a loosely held atom.", "The carriers' medians are weighted by the heat that each mode carries, and that of the free path needn't be the product of the other two. These medians follow whichever modes still carry the heat, so more scattering can raise them.", "Branches are counted from the lowest at each wavevector.", "The phonons' mesh has 490 wavevectors, and a listed mode's share of the heat is that of all its equivalent wavevectors together. The modes nearest Γ also stand for the longer waves that the mesh misses, so their shares, and those of the lowest frequencies, depend on the mesh.", "Tunnelling between branches is in the conductivity, and is left out of the shares of the heat and of the medians.", "The grains' walls are taken to scatter every phonon. The values by axis within one grain include tunnelling.", "The crystal is taken as perfectly ordered, and any mixing of its elements on one kind of site, as in a solid solution, would usually lower the conductivity, and greatly if their masses differ widely.", "An element's sites are numbered in the order in which the structure lists them.", "Wavevectors q are in the reciprocal axes of the conventional cell.", "The remaining notes are on the crystal's structure and ground state.", "The gap of an oxide of Zn, Cd, In or tetravalent Sn in r²SCAN is often half the real one."], "structure": {"cell": {"a": 6.128, "b": 6.156, "c": 8.406}, "sites": [["Zn", "4e", 0, 0.25, 0.6168], ["Sc", "4a", 0, 0, 0], ["Rh", "4c", 0.25, 0.25, 0.25], ["O", "8h", 0, 0.0238, 0.2514], ["O", "8i", 0.2301, 0.25, 0.0042]], "relaxed_in": "r²SCAN", "starting_structure": "a calculated one from the Alexandria database"}, "values": {"conductivity_W_per_m_K": 25, "conductivity_by_axis_W_per_m_K": {"a": 27, "b": 25, "c": 21}, "isotopically_pure_conductivity_W_per_m_K": 25, "conductivity_in_100_nm_grains_W_per_m_K": 11, "conductivity_by_axis_within_one_100_nm_grain_W_per_m_K": {"a": 13, "b": 13, "c": 8.4}, "frequency_below_which_heat_is_carried_in_100_nm_grains_cm-1": {"50%": 100, "90%": 270}, "percent_of_heat_by_the_lowest_three_branches_in_100_nm_grains": 60, "lattice_thermal_diffusivity_mm2_per_s": 8.9, "isochoric_heat_capacity_MJ_per_m3_K": 2.77, "heat_carriers": {"median_free_path_nm": 140, "median_speed_km_per_s": 3.1, "median_lifetime_ps": 36, "percent_of_heat_capacity_that_carries_half_the_heat": 0.84}, "frequency_below_which_heat_is_carried_cm-1": {"50%": 67, "90%": 202}, "percent_of_heat_by_frequency_cm-1": {"0 to 50": 33, "50 to 100": 41, "100 to 150": 9, "150 to 200": 6, "200 to 250": 4, "250 to 300": 3, "over 300": 4}, "percent_of_heat_by_branch": {"1": 32, "2": 32, "3": 17, "4": 1, "5": 1, "6": 1, "7 to 42": 17}, "modes_that_carry_the_most_heat": [{"branch": 2, "at": "q = (1/7, 0, 0)", "equivalent_wavevectors": 2, "frequency_cm-1": 25, "speed_km_per_s": 3.2, "lifetime_ps": 400, "percent_of_heat": 3.3}, {"branch": 2, "at": "q = (0, 0, 1/5)", "equivalent_wavevectors": 2, "frequency_cm-1": 25, "speed_km_per_s": 3.1, "lifetime_ps": 350, "percent_of_heat": 2.9}, {"branch": 3, "at": "q = (1/7, 0, 0)", "equivalent_wavevectors": 2, "frequency_cm-1": 56, "speed_km_per_s": 7.0, "lifetime_ps": 67, "percent_of_heat": 2.6}, {"branch": 2, "at": "q = (1/7, 1/7, 1/5)", "equivalent_wavevectors": 8, "frequency_cm-1": 48, "speed_km_per_s": 3.5, "lifetime_ps": 81, "percent_of_heat": 2.5}, {"branch": 1, "at": "q = (1/7, 1/7, 0)", "equivalent_wavevectors": 4, "frequency_cm-1": 34, "speed_km_per_s": 3.1, "lifetime_ps": 190, "percent_of_heat": 2.4}, {"branch": 1, "at": "q = (0, 1/7, 0)", "equivalent_wavevectors": 2, "frequency_cm-1": 23, "speed_km_per_s": 3.0, "lifetime_ps": 330, "percent_of_heat": 2.4}, {"branch": 1, "at": "q = (0, 0, 1/5)", "equivalent_wavevectors": 2, "frequency_cm-1": 24, "speed_km_per_s": 3.1, "lifetime_ps": 300, "percent_of_heat": 2.3}, {"branch": 3, "at": "q = (1/7, 0, 1/5)", "equivalent_wavevectors": 4, "frequency_cm-1": 74, "speed_km_per_s": 6.5, "lifetime_ps": 38, "percent_of_heat": 2.2}], "heat_capacity_weighted_anharmonic_linewidth_percent_of_frequency": 0.92, "cubic_forces_at_classical_thermal_displacements_percent_of_harmonic": 17, "four_phonon_percent_of_heat_carrying_phonons_scattering": 6, "tunnelling_percent_of_conductivity": 1}, "ground_state": {"method": "r²SCAN", "program": "dft", "energy_above_hull_meV_per_atom": 5, "magnetic_order": "none"}, "notes_on_the_results": {"notes": ["The conductivity would be 6% higher without four-phonon scattering, and unchanged in the relaxation-time approximation.", "Our own correction for the longest sound waves, which phono3py's mesh samples poorly, gives 16% of the conductivity.", "By the fitted force constants, the lowest optical mode at Γ is 126 cm⁻¹, with 43% of its kinetic energy on Zn, 42% on Sc and 11% on O; and the lowest mode of the waves that double the cell, at q = (0, 1/2, 1/2), is 87 cm⁻¹, moving the atoms mostly along a, with 42% of its kinetic energy on Rh, 21% on O (11% on O1 and 10% on O2), 18% on Sc and 18% on Zn. A mode can be low because its atoms are heavy, so these shares needn't show which atom is held most loosely.", "A separate calculation of its harmonic spectrum, by frozen waves, found no imaginary mode at its own wavevectors."]}, "run_times": {"this_property": ["Drawing of randomly displaced supercells: 2 s on 4 vCPUs (Intel Xeon).", "r²SCAN single point, 88 runs: from 7 s (56 atoms, 2×2×2 k-mesh) to 18 s (70 atoms, 9 k-points) on 16 vCPUs, summing to 18 min.", "r²SCAN single point, 16 runs (42 atoms, 12 k-points): 19 to 26 s each on 4 vCPUs (AMD EPYC), summing to 5.9 min.", "r²SCAN DFPT permittivity and Born charges with their ground state (14 atoms, 5×5×5 k-mesh, further k-points of its own for the field's response): 37 s on 16 vCPUs (AMD EPYC).", "phono3py and FourPhonon, phonon Boltzmann transport with three-phonon scattering and randomly sampled four-phonon processes, after a fit of force constants to given forces (14 atoms, 490 three-phonon q-points): 3.7 min on 16 vCPUs (AMD EPYC).", "Together these used 6.4 vCPU-hours."]}}